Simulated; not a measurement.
{"formula": "Ti2Rh6B", "space_group": "Fm-3m", "property": "plasma frequency and Fermi velocity", "method": {"name": "r²SCAN", "program": "The DFT code and BoltzTraP2 26.3.1", "known_error": "In our tests on 28 metals, its plasma frequencies missed the measured ones by 13% in the median and were mostly too high, most of all in the magnets Fe and FeSn, at 1.7 and 2.6 times the measured."}, "notes": ["BoltzTraP2 interpolated the bands from 72 irreducible k-points. The sums over the Fermi surface are at 300 K, without spin–orbit coupling. The plasma frequency is Drude's, unscreened. All electrons are taken to have one mean free path λ, which isn't calculated. Correlations that make electrons heavier are left out."], "values": {"plasma_frequency_eV": 4.57, "rms_fermi_velocity_1e5_m_per_s": 4.41, "resistivity_times_mean_free_path_1e-16_ohm_m2": 11.0}, "structure": {"cell": {"a": 7.835}, "sites": [["Ti", "8c", 0.25, 0.25, 0.25], ["Rh", "24e", 0.2582, 0, 0], ["B", "4a", 0, 0, 0]], "relaxed_in": "r²SCAN", "starting_structure": "a calculated one from the Materials Project"}, "ground_state": {"method": "r²SCAN", "program": "dft", "energy_above_hull_meV_per_atom": 0, "magnetic_order": "none"}, "run_times": {"this_property": ["r²SCAN single point with band energies, 2 runs (9 atoms, 7×7×7 k-mesh): 6 s (bands at 35 k-points) and 8 s (bands at 72 k-points) on 4 vCPUs (AMD EPYC).", "r²SCAN single point with band energies (9 atoms, 7×7×7 k-mesh, bands at 320 k-points): 15 s on 16 vCPUs (AMD EPYC).", "BoltzTraP2, band interpolation and Boltzmann transport, 2 runs (9 atoms, 9 bands): 7 s (72 irreducible k-points) and 8 s (35 irreducible k-points) on 4 vCPUs (Intel Xeon).", "Together these used 5.9 vCPU-minutes."]}}